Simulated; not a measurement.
{"formula": "BaSO4", "space_group": "Pnma", "property": "a structure, formation energy and energy above competing phases from up to four learned potentials", "method": {"name": "a look by learned potentials, starting from the crystal as relaxed in r²SCAN", "program": "UPET 0.3.1; MACE 0.3.16; ASE 3.30", "run_in": "the learned potential PET-MAD", "as_run": ["Learned potentials relaxed the crystal again, with its symmetry kept, so the structure and all values here come from their relaxations and not from DFT's. They give no moments and no gap. This is PET-MAD's structure."], "in_general": "Up to four learned potentials, and not DFT, relax the crystal, its elements and its likeliest competing phases: PET-MAD 1.6 and PET-OMATPES, which learned r²SCAN, and PET-OMat and MACE-MPA-0, which learned PBE. The first that suits it gives the values. None has dispersion or tells magnetic orders apart. For nine in ten dense, nonmagnetic crystals, volume was within 1% of r²SCAN's, and energy above competing phases within 25 meV per atom. ASE relaxes each structure, and our own scripts compare their energies. A gas is taken as a solid, with a fixed correction to r²SCAN's gas in the potentials that learned that functional."}, "notes": ["potential | learned from | space group | volume (Å³ per atom) | formation energy (eV per atom) | height above the lowest mixture (meV per atom) | height above the formula's lowest other listed structure (meV per atom)", "Fixed settings of the potentials' relaxations of a crystal and its competing phases, unless a run says otherwise: BFGS moves the atoms and the cell together, in steps of up to 0.15 Å, until the forces are under 0.003 eV/Å or ten energies in a row lie within 0.04 meV per atom. It stops after 300 steps, or fewer in a cell of over 20 atoms, and has then settled only if its energy moved by under 2 meV per atom in the last fifth of those steps."], "structure": {"cell": {"a": 8.906, "b": 5.453, "c": 7.176}, "sites": [["Ba", "4c", 0.1846, 0.25, 0.1577], ["S", "4c", 0.0635, 0.25, 0.6906], ["O", "4c", 0.1852, 0.25, 0.5503], ["O", "4c", 0.4136, 0.25, 0.8942], ["O", "8d", 0.0807, 0.029, 0.8115]], "relaxed_in": "r²SCAN", "starting_structure": "a measured one from the Crystallography Open Database"}, "values": {"volume_in_a_learned_potential_at_its_own_relaxed_structure_in_Å³_per_atom": 14.49, "formation_energy_in_a_learned_potential_at_its_own_relaxed_structures_in_eV_per_atom": -2.467, "energy_above_competing_phases_in_a_learned_potential_at_its_own_relaxed_structures_in_meV_per_atom": -188}, "notes_on_the_results": {"notes": ["Learned potentials relaxed the crystal again, with its symmetry kept, so the structure and all values here come from their relaxations and not from DFT's. They give no moments and no gap. This is PET-MAD's structure.", "Relaxed BaSO₄: space group Pnma, 24 atoms in the primitive cell, 14.49 Å³ per atom, 4.46 g/cm³", "{\"group\": \"Pnma\", \"cell\": {\"a\": 8.901, \"b\": 5.455, \"c\": 7.163}, \"sites\": [[\"Ba\", \"4c\", 0.1856, 0.25, 0.159], [\"S\", \"4c\", 0.0621, 0.25, 0.6913], [\"O\", \"4c\", 0.1836, 0.25, 0.5501], [\"O\", \"4c\", 0.4117, 0.25, 0.8935], [\"O\", \"8d\", 0.0794, 0.0289, 0.8122]]}", "Neighbours: Ba has 12 O at 2.77 to 3.32 Å. S has 4 O (1 at 1.47, 1 at 1.48 and 2 at 1.49 Å). O1 has 1 S at 1.48 Å and 3 Ba (1 at 2.80 and 2 at 3.07 Å). O2 has 1 S at 1.47 Å and 3 Ba (1 at 2.77 and 2 at 3.32 Å). O3 has 1 S at 1.49 Å and 3 Ba (2 at 2.81 and 1 at 2.92 Å). The shortest Ba–S distance is 3.53 Å.", "PET-MAD | r²SCAN | Pnma | 14.49 | −2.467 | −188 | −48", "PET-OMATPES | r²SCAN | Pnma | 14.41 | −2.463 | −155 | −51", "PET-OMat | PBE | Pnma | 15.20 | −2.237 | −139 | −14", "MACE-MPA-0 | PBE | Pnma | 15.23 | −2.182 | −130 | −17", "Each potential's energies are on its own scale. It relaxed the elements too, and the listed phases that were likeliest to compete: one compound of another formula and one other structure of this formula. In PET-MAD the energy above these competing phases is −188 meV per atom, which is the height above the mixture.", "In PET-MAD, PET-OMATPES and PET-OMat, the lowest mixture is 95% Ba₁₆(SO₃)₅(SO₄)₁₁ (from the Materials Project, space group P1) and 5% elemental O (based on a solid in space group C2/m), by atoms. In MACE-MPA-0, it is 95% Ba₁₆(SO₃)₅(SO₄)₁₁ (from the Materials Project, space group P1) and 5% elemental O (based on a solid in space group Cmmm, relaxed from C2/m), by atoms. In each potential, the formula's lowest other listed structure is BaSO₄ (structure by analogy, space group Cmcm).", "Relaxing the crystal took 16 steps in PET-MAD, 13 steps in PET-OMATPES (from PET-MAD's result), 24 steps in PET-OMat and 23 steps in MACE-MPA-0."]}, "run_times": {"this_calculation": ["The learned potentials MACE-MPA-0, PET-MAD, PET-OMat and PET-OMATPES, relaxation in each, 9 runs: from 25 s (1 atom) to 3.9 min (91 atoms) on 4 vCPUs, summing to 10 min."]}}